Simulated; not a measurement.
{"reaction": "[Al(H₂O)₆]³⁺ + C₅HF₆O₂⁻ ⇌ [Al(C₅HF₆O₂)(H₂O)₄]²⁺ + 2 H₂O", "what": "Binding of C₅HF₆O₂⁻, to give Al(III) with 1 × hexafluoroacetylacetonate, at a net charge of +2", "ligand": {"name": "hexafluoroacetylacetonate", "as_a_neutral_molecule": "C₅H₂F₆O₂", "SMILES_without_its_movable_protons,_and_with_its_donors_numbered": "FC(F)(F)C(=[O:1])[CH-:3]C(C(F)(F)F)=[O:2]"}, "about": "An equilibrium in water at 25 °C and infinite dilution, of the sort that decides what wet etches, cleans and polishes dissolve and keep in solution. A complex here has one central atom, and is given in its lowest form found, with whatever number of bound waters that has. Ions and ligands are crossed to fill series, so many of these species would really precipitate, polymerise or react further, or form too slowly to be seen, and none of that is considered.", "series": ["Binding of C₅HF₆O₂⁻, to give M(III) with 1 × hexafluoroacetylacetonate, at a net charge of +2", "Binding of L, with a charge of −1, to give Al(III) with 1 × L, at a net charge of +2", "Binding of C₅HF₆O₂⁻, to give Al(III) with n × hexafluoroacetylacetonate, at a net charge of +3 − n"], "method": {"solvent": "There are two models of the water, both inside a continuum. The fuller one gives each solute 12 explicit outer waters, beyond any that are bound to its centre. The other has no outer waters. The continuum has no hydrogen bonds, and hydrates small or highly charged ions too weakly, so without outer waters a reaction that neutralises charge is often too favourable by many powers of ten.", "structures": "The learned potential OrbMol-v2, with a cheap continuum and corrections from DFT, searched the number of bound waters, the donors, the protons' places, the shape and the conformation. The lowest forms were then relaxed in B3LYP-D4 by PySCF, in C-PCM water with SMD's radii, with def2-SVP on H to F, def2-TZVP on heavier atoms (less the main groups' f functions), and diffuse functions on N, chalcogens and halogens. They were ranked by their free energy in ωB97M-V, the main method, less 8 kJ/mol for each bound water, which is our estimate of its gain from outer waters. The lowest was given outer waters, as were any close second and any likely form with one or two more bound waters, which may last only among outer ones. The lowest of those was then taken, by that method and the potential's vibrations, or by DFT's own where those were in doubt. It's used in every method. The model with no outer waters uses the form from which that cluster was begun, which needn't be its own lowest. Except under its clusters, a species is described below as it is with no outer waters.", "outer_waters": "The learned potential searched about 250 arrangements of the outer waters on that form, and B3LYP-D4 relaxed the whole of the likeliest cluster in which the solute keeps its protons and ligands. Its vibrations are from one-sided differences of DFT's forces, less the potential's estimate of their anharmonic error. A solute X has the chemical potential of X(H₂O)₁₂, less that of (H₂O)₁₂ at a twelfth of the liquid's concentration. One minimum so stands for the liquid's many arrangements. Bound waters may come off as it relaxes, which leaves more than 12 outer ones, and those further ones are subtracted at water's own chemical potential. The solute's conformation isn't searched again among the waters, so it may keep an inner hydrogen bond that they would really open. A free ligand, or an ion with only water's ligands, usually has the mean of two or three independent searches. Any CCSD(T) value with outer waters is ωB97M-V's, plus what CCSD(T) changes in the reaction without them, in which each proton is for this counted as H₃O⁺ less H₂O. There is none if a species has another form among the waters.", "free_energies": "All methods share the terms for nuclear motion: a rigid rotor with B3LYP-D4's unscaled harmonic vibrations, from differences of its forces, with Grimme's free-rotor entropy for modes under about 100 cm⁻¹. Small imaginary wavenumbers, which waters' nearly free turns often give, count as real. The terms include the spin's multiplicity and the symmetry number, which for a complex and its clusters is that of its donors on the nearest ideal polyhedron, halved if it's chiral and its ligand isn't. A linear complex has the whole molecule's, if that is larger. Other forms, conformers and orbital degeneracy aren't counted. Solutes are at 1 mol/L, and water is the pure liquid.", "energies": "Final energies are single points by PySCF, in the def2-TZVPD basis with density fitting, in SMD's continuum of water at 25 °C, with SMD18's radii for Br and I and at least 2 Å for each metal. Elements past Kr have def2's scalar-relativistic core potentials, and there is no other relativity, no spin–orbit coupling and no counterpoise correction. The second continuum is C-PCM, with 1.2 times the van der Waals radii (1.32 Å for H, and at least 2.4 Å for metals) and no surface tensions. The values in a vacuum are on the same structures. There most ions with two or more negative charges don't bind their last electrons, which only the basis holds in.", "water": "With outer waters, a water molecule's chemical potential is the step from (H₂O)₁₂ to (H₂O)₁₃, by the means of about 16 searches of each. Without them, it's that of one molecule in the continuum, at 55.34 mol/L.", "properties": "Charges, spins and Wiberg's bond orders are of ωB97M-V's orbitals in SMD, in intrinsic atomic orbitals that are built on the free atoms' Hartree–Fock orbitals. The frontier levels are that calculation's too, where the lowest empty one is often a diffuse state, and the dipole is about the centre of mass.", "tests": "Of 464 species that were searched again with twice the starts, 13 came out over 14 kJ/mol lower with outer waters, which is 2.5 powers of ten in a constant, and 13 as much higher. The largest fall was 25 kJ/mol. Of 925 searches of outer waters on ions that had several, 1 ended over 25 kJ/mol above their middle one, or the lower of two. Such a stray is left out, but wouldn't be noticed in a complex with a ligand, which nearly always has only one. In 189 reactions with no outer waters, ωB97M-V/def2-QZVPPD was 2.9 kJ/mol from the main method on average (4.2% of their free energies' mean size). In 189 reactions with no outer waters, ωB97M-V by Psi4 was 0.9 kJ/mol from the main method on average (1.3% of their free energies' mean size).", "runs": "The runs below include those on rival forms, whose warnings needn't apply to the forms that are used."}, "results": [{"model": "with 12 outer waters", "equation": "[Al(H₂O)₆]³⁺ + C₅HF₆O₂⁻ ⇌ [Al(C₅HF₆O₂)(H₂O)₄]²⁺ + 2 H₂O", "known_error": "Against 553 binding constants that were measured, or follow from measured constants, ωB97M-V's values with 12 outer waters were 2.5 powers of ten off on average (50% of their mean size), with a mean error of +1.8. The other methods' average misses were: PBE0-D3(BJ) 3.3, r²SCAN-D4 2.9, CCSD(T) 2.5 (on 131). Between like-charged cases that differ only in the ion or the ligand, the 2741 changes were off by 67% of their measured mean size, and 92% of the 1754 of a power of ten or more had the right sign. Within one oxidation state, the 2708 changes were off by 67% of their measured mean size, and 92% of the 1736 of a power of ten or more had the right sign. The check of ωB97M-V, whose marks were 2 powers of ten, 50% and 85%, was missed. For the 172 with a ligand that we class, like this one, as binding by two donors, the mean error was +2.3, with a standard deviation of 1.8. For the 51 with this case's charges, the mean error was +0.3, with a standard deviation of 2.1. For the 10 with this ion, the mean error was +3.8, with a standard deviation of 4.7. Too few have this ligand to give an error for those.", "scatter": "Independent searches of one solute's outer waters scatter by about 6 kJ/mol, which here is a standard deviation of about 1.3 in the value.", "log₁₀ K of binding": {"ωB97M-V": 4.0, "PBE0-D3(BJ)": 5.8, "r²SCAN-D4": 4.4}, "agreement": "The 3 methods agree in sign, and span 1.8, or 45% of ωB97M-V's value. They share the structures and the model of the water, whose errors aren't in that spread."}, {"model": "with no outer waters", "equation": "[Al(H₂O)₆]³⁺ + C₅HF₆O₂⁻ ⇌ [Al(C₅HF₆O₂)(H₂O)₄]²⁺ + 2 H₂O", "known_error": "Against 553 binding constants that were measured, or follow from measured constants, ωB97M-V's values with no outer waters were 9.3 powers of ten off on average (185% of their mean size), with a mean error of +9.3. The other methods' average misses were: PBE0-D3(BJ) 10.0, r²SCAN-D4 10.1, LC-ωPBE-D3(BJ) 10.4, CCSD(T) 9.1 (on 188). Between like-charged cases that differ only in the ion or the ligand, the 2741 changes were off by 121% of their measured mean size, and 93% of the 1754 of a power of ten or more had the right sign. Within one oxidation state, the 2708 changes were off by 120% of their measured mean size, and 93% of the 1736 of a power of ten or more had the right sign. The check of ωB97M-V, whose marks were 2 powers of ten, 50% and 85%, was missed. For the 172 with a ligand that we class, like this one, as binding by two donors, the mean error was +9.8, with a standard deviation of 4.6. For the 51 with this case's charges, the mean error was +10.5, with a standard deviation of 5.4. For the 10 with this ion, the mean error was +20.4, with a standard deviation of 11.9. Too few have this ligand to give an error for those.", "log₁₀ K of binding": {"ωB97M-V": 10.0, "PBE0-D3(BJ)": 10.1, "r²SCAN-D4": 9.4, "LC-ωPBE-D3(BJ)": 10.5}, "agreement": "The 4 methods agree in sign, and span 1.1, or 11% of ωB97M-V's value. They share the structures and the model of the water, whose errors aren't in that spread.", "in_another_continuum": {"ωB97M-V in C-PCM": 14.7}}], "free_energy's_parts_kJ_per_mol": {"ωB97M-V energy in a vacuum": -1189.2, "ωB97M-V SMD solvation": 1142.9, "B3LYP-D4 nuclear motion, with spin and symmetry": -10.9, "total with no outer waters": -57.2, "ωB97M-V change to the model with outer waters": 34.6, "total with 12 outer waters": -22.7}, "species": [{"species": "[Al(H₂O)₆]³⁺", "spin": "singlet", "coordination_number": 6, "shape": "octahedral", "bonds_to_the_centre": [{"donor": "H₂O", "B3LYP-D4_lengths_Å": [1.901, 1.901, 1.902, 1.902, 1.902, 1.903], "ωB97M-V_bond_orders": [0.38, 0.38, 0.38, 0.38, 0.37, 0.38]}], "ωB97M-V_charges_e": {"Al": 1.6, "H₂O, on average": 0.23}, "most_positive_proton": {"on": "O", "ωB97M-V_charge_e": 0.462, "B3LYP-D4_bond_length_Å": 0.973}, "ωB97M-V_levels_eV": {"highest filled": -13.354, "lowest empty": 0.156}, "ωB97M-V_dipole_D": 2.11, "ωB97M-V_SMD_solvation_energy_kJ_per_mol": -1971.8, "B3LYP-D4_zero_point_energy_kJ_per_mol": 400.5, "B3LYP-D4_symmetric_stretch_of_the_bonds_to_the_centre_cm⁻¹": 475, "symmetry_number": 24, "searched": {"relaxations by the learned potential": 264, "constitutions ranked by DFT": 7, "forms that DFT began to relax": 2}, "its_clusters_with_outer_waters": [{"hydrogen_bonds_given_to_the_outer_waters": 12, "hydrogen_bonds_taken_from_them": 1, "ωB97M-V_charge_on_them_e": 1.05, "B3LYP-D4_bonds_to_the_centre_Å": {"H₂O": [1.897, 1.899, 1.904, 1.906, 1.91, 1.936]}, "ωB97M-V_chemical_potential_less_that_with_no_outer_waters_kJ_per_mol": -100.9}, {"hydrogen_bonds_given_to_the_outer_waters": 12, "hydrogen_bonds_taken_from_them": 1, "ωB97M-V_charge_on_them_e": 1.06, "B3LYP-D4_bonds_to_the_centre_Å": {"H₂O": [1.897, 1.903, 1.908, 1.912, 1.913, 1.917]}, "ωB97M-V_chemical_potential_less_that_with_no_outer_waters_kJ_per_mol": -102.1}, {"hydrogen_bonds_given_to_the_outer_waters": 12, "hydrogen_bonds_taken_from_them": 1, "ωB97M-V_charge_on_them_e": 1.04, "B3LYP-D4_bonds_to_the_centre_Å": {"H₂O": [1.903, 1.906, 1.907, 1.907, 1.916, 1.925]}, "ωB97M-V_chemical_potential_less_that_with_no_outer_waters_kJ_per_mol": -100.4}]}, {"species": "C₅HF₆O₂⁻", "spin": "singlet", "ωB97M-V_most_negative_donor's_charge_e": -0.64, "ωB97M-V_levels_eV": {"highest filled": -8.718, "lowest empty": 0.54}, "ωB97M-V_dipole_D": 7.58, "ωB97M-V_SMD_solvation_energy_kJ_per_mol": -195.6, "B3LYP-D4_zero_point_energy_kJ_per_mol": 166.1, "symmetry_number": 1, "searched": {"relaxations by the learned potential": 176, "constitutions ranked by DFT": 1, "forms that DFT began to relax": 5}, "its_clusters_with_outer_waters": [{"hydrogen_bonds_given_to_the_outer_waters": 0, "hydrogen_bonds_taken_from_them": 4, "ωB97M-V_charge_on_them_e": -0.23, "ωB97M-V_chemical_potential_less_that_with_no_outer_waters_kJ_per_mol": 13.3}, {"hydrogen_bonds_given_to_the_outer_waters": 0, "hydrogen_bonds_taken_from_them": 4, "ωB97M-V_charge_on_them_e": -0.21, "ωB97M-V_chemical_potential_less_that_with_no_outer_waters_kJ_per_mol": 20.0}, {"hydrogen_bonds_given_to_the_outer_waters": 0, "hydrogen_bonds_taken_from_them": 4, "ωB97M-V_charge_on_them_e": -0.23, "ωB97M-V_chemical_potential_less_that_with_no_outer_waters_kJ_per_mol": 8.4}]}, {"species": "[Al(C₅HF₆O₂)(H₂O)₄]²⁺", "spin": "singlet", "coordination_number": 6, "shape": "octahedral", "opposite_each_other": ["H₂O and H₂O", "H₂O and carbonyl O of C₅HF₆O₂", "H₂O and carbonyl O of C₅HF₆O₂"], "bonds_to_the_centre": [{"donor": "carbonyl O of C₅HF₆O₂", "B3LYP-D4_lengths_Å": [1.873, 1.886], "ωB97M-V_bond_orders": [0.41, 0.4]}, {"donor": "H₂O", "B3LYP-D4_lengths_Å": [1.895, 1.905, 1.916, 1.917], "ωB97M-V_bond_orders": [0.37, 0.37, 0.37, 0.36]}], "ωB97M-V_charges_e": {"Al": 1.54, "C₅HF₆O₂": -0.46, "H₂O, on average": 0.23}, "most_positive_proton": {"on": "O", "ωB97M-V_charge_e": 0.463, "B3LYP-D4_bond_length_Å": 0.973}, "ωB97M-V_levels_eV": {"highest filled": -10.241, "lowest empty": -0.948}, "ωB97M-V_dipole_D": 27.98, "ωB97M-V_SMD_solvation_energy_kJ_per_mol": -962.8, "B3LYP-D4_zero_point_energy_kJ_per_mol": 443.5, "symmetry_number": 2, "searched": {"relaxations by the learned potential": 220, "constitutions ranked by DFT": 8, "forms that DFT began to relax": 9}, "B3LYP-D4_harmonic_wavenumbers_cm⁻¹": "31 42 56 59 95 104 107 123 151 157 164 170 174 203 218 228 250 254 256 260 266 284 289 306 311 328 341 343 368 393 395 455 508 513 528 533 536 550 612 624 673 717 728 742 746 748 751 782 826 845 978 1110 1114 1117 1149 1174 1189 1250 1389 1480 1592 1596 1600 1601 1608 1685 3271 3724 3726 3726 3732 3796 3797 3798 3800", "B3LYP-D4_atoms_Å": "Al 0.000 0.000 0.000; F 3.709 -2.127 -1.639; C 2.535 -2.601 -2.090; F 2.653 -3.925 -2.239; F 2.316 -2.063 -3.300; C 1.404 -2.208 -1.120; O 1.243 -0.954 -1.026; C 0.682 -3.191 -0.445; C -0.330 -2.799 0.436; C -1.138 -3.859 1.211; F -0.948 -3.703 2.532; F -2.449 -3.710 0.965; F -0.795 -5.111 0.889; O -0.682 -1.615 0.695; H 0.904 -4.242 -0.599; O -1.304 0.891 1.048; O 1.272 0.110 1.429; O -1.241 -0.080 -1.459; O 0.651 1.657 -0.678; H -1.252 1.845 1.230; H -1.743 0.461 1.803; H 1.228 0.819 2.094; H 2.211 -0.095 1.279; H -0.938 -0.277 -2.362; H -1.989 0.538 -1.526; H 0.141 2.190 -1.311; H 1.182 2.264 -0.133", "its_clusters_with_outer_waters": [{"hydrogen_bonds_given_to_the_outer_waters": 8, "hydrogen_bonds_taken_from_them": 1, "ωB97M-V_charge_on_them_e": 0.75, "B3LYP-D4_bonds_to_the_centre_Å": {"carbonyl O of C₅HF₆O₂": [1.923, 1.939], "H₂O": [1.877, 1.884, 1.893, 1.898]}, "ωB97M-V_chemical_potential_less_that_with_no_outer_waters_kJ_per_mol": -70.7}], "the_first_cluster's_B3LYP-D4_atoms_Å": "Al 0.000 0.000 0.000; F 3.950 -1.654 -2.096; C 2.762 -2.238 -2.341; F 2.978 -3.548 -2.514; F 2.295 -1.740 -3.495; C 1.781 -1.943 -1.186; O 1.338 -0.760 -1.179; C 1.504 -2.949 -0.258; C 0.694 -2.664 0.846; C 0.442 -3.745 1.917; F 0.870 -3.313 3.116; F -0.877 -3.989 2.021; F 1.056 -4.903 1.652; O 0.118 -1.575 1.098; H 1.946 -3.934 -0.372; O -1.277 0.611 1.244; O 1.401 0.757 1.032; O -1.291 -0.892 -1.058; O -0.079 1.526 -1.090; H -1.594 1.555 1.200; H -2.009 0.029 1.599; H 1.206 0.899 2.001; H 1.980 1.507 0.716; H -1.179 -0.887 -2.053; H -2.274 -0.736 -0.879; H -0.752 1.631 -1.818; H 0.119 2.438 -0.743; O 2.883 2.747 0.097; H 3.749 2.926 0.494; H 3.048 2.354 -0.806; O -1.167 -0.657 -3.692; H -0.261 -0.623 -4.035; H -1.455 0.282 -3.625; O -1.976 3.164 1.006; H -2.276 3.655 1.787; H -1.134 3.584 0.720; O -4.719 -0.023 4.184; H -4.260 0.639 4.727; H -5.528 0.424 3.887; O -3.713 2.268 -0.947; H -3.162 2.685 -0.242; H -4.503 2.822 -1.034; O 0.454 3.946 -0.099; H 1.404 3.731 0.066; H 0.451 4.650 -0.766; O 1.293 3.291 -3.599; H 0.407 3.130 -3.236; H 1.193 3.159 -4.555; O -3.828 -0.476 -0.571; H -3.892 0.504 -0.654; H -3.810 -0.654 0.395; O 2.960 1.527 -2.286; H 2.365 2.114 -2.809; H 2.403 0.768 -2.035; O -1.944 1.889 -2.960; H -2.689 2.070 -2.330; H -1.870 2.675 -3.522; O -3.229 -0.939 2.106; H -2.946 -1.838 2.334; H -3.765 -0.612 2.874; O 0.651 0.982 3.568; H 0.800 1.834 4.009; H -0.298 0.974 3.353"}], "run_times": ["a search by a learned potential (OrbMol-v2, with a cheap continuum), with single points by B3LYP-D4 in C-PCM water in PySCF, 3 runs (3 to 22 atoms): 18 to 154 s each on 8 vCPUs (AMD EPYC).", "relaxation of the likeliest forms by B3LYP-D4 in C-PCM water, in PySCF, 2 runs (14 to 19 atoms): 181 to 308 s each on 8 vCPUs (AMD EPYC).", "a search by a learned potential (OrbMol-v2, with a cheap continuum), with single points and forces by B3LYP-D4 in C-PCM water in PySCF (22 atoms): 209 s on 8 vCPUs (AMD EPYC).", "relaxation of the likeliest forms by B3LYP-D4 in C-PCM water, in PySCF (3 atoms): 17 s on 4 vCPUs (AMD EPYC).", "vibrations by B3LYP-D4 in C-PCM water, in PySCF (3 atoms): 5 s on 4 vCPUs (AMD EPYC).", "def2-TZVPD single points in PySCF, in four functionals in SMD water, and in ωB97M-V also in C-PCM and a vacuum, 5 runs (3 to 19 atoms): 11 to 434 s each on 4 vCPUs (AMD EPYC).", "vibrations by B3LYP-D4 in C-PCM water, in PySCF, 3 runs (14 to 27 atoms): 216 to 1,230 s each on 16 vCPUs (AMD EPYC, Intel Xeon).", "a search of outer waters by a learned potential (OrbMol-v2, with a cheap continuum), 8 runs (50 to 63 atoms): 500 to 1,852 s each on 32 vCPUs (AMD EPYC, Intel Xeon).", "relaxation with outer waters by B3LYP-D4 in C-PCM water, in PySCF, 7 runs (50 to 55 atoms): 886 to 1,689 s each on 16 vCPUs (AMD EPYC, Intel Xeon).", "vibrations with outer waters by B3LYP-D4 in C-PCM water, in PySCF, 16 runs (50 to 63 atoms): 1,509 to 5,473 s each on 32 vCPUs (AMD EPYC, Intel Xeon).", "def2-TZVPD single points in PySCF, in three functionals in SMD water, 3 runs (55 atoms): 827 to 2,255 s each on 16 vCPUs (AMD EPYC).", "def2-TZVPD single points in PySCF, in three functionals in SMD water, 3 runs (50 atoms): 934 to 1,006 s each on 32 vCPUs (AMD EPYC, Intel Xeon).", "a search by a learned potential (OrbMol-v2, with a cheap continuum), with single points and forces by B3LYP-D4 in C-PCM water in PySCF (30 atoms): 367 s on 16 vCPUs (AMD EPYC).", "relaxation of the likeliest forms by B3LYP-D4 in C-PCM water, in PySCF (30 atoms): 1,562 s on 16 vCPUs (AMD EPYC).", "def2-TZVPD single points in PySCF, in four functionals in SMD water, and in ωB97M-V also in C-PCM and a vacuum, 4 runs (27 to 30 atoms): 1,212 to 1,938 s each on 8 vCPUs (AMD EPYC).", "relaxation with outer waters by B3LYP-D4 in C-PCM water, in PySCF (63 atoms): 1,273 s on 32 vCPUs (AMD EPYC).", "def2-TZVPD single points in PySCF, in three functionals in SMD water (63 atoms): 1,487 s on 60 vCPUs (AMD EPYC)."]}